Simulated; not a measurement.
{"formula": "Rb2LiSbF6", "space_group": "Fm-3m", "property": "effective masses", "method": {"name": "r²SCAN without spin–orbit coupling or phonons, as the bare bands' conductivity masses, averaged over each edge's carriers at 300 K", "program": "The DFT code and BoltzTraP2 26.3.1", "known_error": "In our tests against HSE06 with spin–orbit coupling, r²SCAN's mean masses were 8% off for the electrons of 12 semiconductors and 13% off for the holes of nine, which were mostly too light."}, "notes": ["The distance to the next band is the least at one k-point, among the states within 0.1 eV of the edge.", "Spin–orbit coupling on its heavy atoms can change the masses markedly.", "Coordinates of k are in the reciprocal axes of the conventional cell.", "The remaining notes are on the crystal's structure and ground state.", "The gap of a halide in r²SCAN is typically 25 to 35% too narrow, by our tests.", "With spin–orbit coupling a gap in r²SCAN is usually too narrow, so it needn't be nearer the real one than the gap without."], "caution": "Some of these results are doubtful; see the notes after them.", "values": {"electron_mass_mₑ": 2.1, "electron_density_of_states_mass_mₑ": 7.6, "effective_density_of_conduction_states_at_300_K_per_cm3": 5.2e+20, "conduction_bottom_at": "near k = (0.19, 0.19, 0.19)", "distance_to_the_next_conduction_band_eV": 0.0, "hole_mass_mₑ": 3.0, "hole_density_of_states_mass_mₑ": 8.9, "effective_density_of_valence_states_at_300_K_per_cm3": 6.7e+20, "valence_top_at": "X", "distance_to_the_next_valence_band_eV": 2.89}, "structure": {"cell": {"a": 8.576}, "sites": [["Rb", "8c", 0.25, 0.25, 0.25], ["Li", "4a", 0, 0, 0], ["Sb", "4b", 0.5, 0.5, 0.5], ["F", "24e", 0.2435, 0, 0]], "relaxed_in": "r²SCAN", "starting_structure": "a calculated one from the Open Quantum Materials Database"}, "ground_state": {"method": "r²SCAN", "program": "dft", "energy_above_hull_meV_per_atom": 100, "magnetic_order": "none"}, "notes_on_the_results": {"notes": ["With spin–orbit coupling the conduction bottom is at Γ, so the electrons' masses may differ from these."]}, "run_times": {"this_property": ["r²SCAN single point with band energies, 3 runs (10 atoms, 4×4×4 k-mesh): from 6 s (bands at 1 k-point) to 12 s (bands at 124 k-points) on 4 vCPUs (Intel Xeon), summing to 25 s.", "r²SCAN single point with band energies, 3 runs (10 atoms, 4×4×4 k-mesh): from 5 s (bands at 206 k-points) to 9 s (bands at 320 k-points) on 16 vCPUs (Intel Xeon), summing to 21 s.", "BoltzTraP2, band interpolation and Boltzmann transport (10 atoms, 4 bands, 310 irreducible k-points): 6 s on 4 vCPUs (Intel Xeon).", "Together these used 7.7 vCPU-minutes."]}}